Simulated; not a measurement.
{"formula": "LaCu3Ti4O12", "space_group": "Im-3", "property": "orbital make-up of the electronic states", "method": {"name": "r²SCAN+U (U = 3 eV on Cu and 1.4 eV on Ti), with Löwdin's projections of the states", "program": "our DFT code", "known_error": "In our tests on eleven compounds of Cr to Ni, VASP's U, which acts on other orbitals than our DFT code's, gave the d states 1 to 9 points more of the valence edge, in one made the lowest empty state another band's, and moved the d states' centre up by up to 0.4 eV and the anion's p down by up to 0.6 in the five where those were compared, while another choice of orbitals often changes a share by 10 to 60% of itself."}, "notes": ["Our DFT code projects the states on free atoms' orbitals, made orthogonal by Löwdin's method, and our own script averages over energy, so counts and shares are approximate.", "A shell's centre is the mean energy of the middle 80% of its filled states, over all its element's atoms, and its marks are the means around their 10% and 90% points. Its count includes its share of the bonds, so a formally empty shell has one too.", "What a shell has below the lowest energy that is counted, as in the 2s bands of N, O and F, is left out, so its count can be short.", "Energies are from the Fermi level, and states are counted down to −12 eV. A shell may have gaps between its marks, so its centre is a mean and needn't be a level. Weight in a distant band can pull a mark far out, and the centre too.", "The U lowers the filled states of the shell that it acts on and raises the empty ones, so these figures depend on its size.", "Densities of states are of both spins, and are converged to about 5%, except beside narrow peaks and in dips. Those at the Fermi level are averaged over about 0.1 eV, so beside a steep edge they take in its tail.", "The rest of the states lies in shells that aren't named, such as most elements' outer s, or in no orbital, as between the atoms. Most metals' empty p shells aren't projected on, so their neighbours' counts and shares take in part of that weight.", "The d shell of La is wide enough to take in part of the neighbours' states, so its weight in the filled states and at the Fermi level can be too high.", "The f shell of La is empty in the free atom, so its count is mixed in from other states, and its weight in the filled states and at the Fermi level depends much on the projection.", "The remaining notes are on the crystal's structure and ground state.", "r²SCAN+U can choose the wrong magnetic order, or give one to a crystal that really has none."], "caution": "The crystal's structure or ground state is in some doubt; see the notes after the results.", "structure": {"cell": {"a": 7.476}, "sites": [["La", "2a", 0, 0, 0], ["Cu", "6b", 0, 0.5, 0.5], ["Ti", "8c", 0.25, 0.25, 0.25], ["O", "24g", 0, 0.1809, 0.2987]], "relaxed_in": "r²SCAN+U (U = 3 eV on Cu and 1.4 eV on Ti)", "starting_structure": "a calculated one from the Alexandria database"}, "values": {"filled_shells": {"La 5d": {"electrons_per_atom": 1.2, "centre_eV": -5.09, "lower_mark_eV": -7.0, "upper_mark_eV": -3.0}, "La 4f": {"electrons_per_atom": 0.2, "centre_eV": -3.97, "lower_mark_eV": -6.5, "upper_mark_eV": -2.6}, "Cu 3d": {"electrons_per_atom": 9.4, "centre_eV": -4.12, "lower_mark_eV": -6.2, "upper_mark_eV": -2.6}, "Ti 3d": {"electrons_per_atom": 1.9, "centre_eV": -5.38, "lower_mark_eV": -6.9, "upper_mark_eV": -2.7}, "O 2p": {"electrons_per_atom": 4.9, "centre_eV": -4.72, "lower_mark_eV": -6.7, "upper_mark_eV": -2.8}}, "states_at_the_fermi_level_per_eV_per_atom": 0.3, "mean_states_per_eV_per_atom_in_ranges_from_the_fermi_level": {"−1.5 to 0 eV": 0.033, "−0.3 to 0 eV": 0.17, "0 to 0.3 eV": 0.32, "0 to 1.5 eV": 0.29}, "shares_at_the_fermi_level_percent": {"Cu 3d": 58, "Ti 3d": 23, "O 2p": 16, "the rest": 3}, "states_at_the_fermi_level_per_eV_per_atom_of_its_element": {"La 5d": 0.022, "La 4f": 0.006, "Cu 3d": 1.15, "Ti 3d": 0.34, "O 2p": 0.079}}, "ground_state": {"method": "r²SCAN+U", "program": "our DFT code", "energy_above_hull_meV_per_atom": 28, "magnetic_order": "ferromagnetic", "kind_of_order_is_decided_in_this_method": false}, "notes_on_the_results": {"notes": ["Within 1.5 eV of the Fermi level the density of states, per eV and atom and averaged over about 0.1 eV, is highest (0.80) at the upper end of that range. Unaveraged, it is under 0.002, as in a gap or a very light band, from about −1.53 to −0.28 eV.", "The remaining notes are on the crystal's structure and ground state.", "The magnetic order is undecided, since the lowest states are too close to rank with confidence.", "The electrons with a U may settle in several states, and this is the lowest that a search found in this cell.", "The ground state's Fermi level lies about 0.3 eV above a gap of about 1.3 eV, with 1 electron between them for every 20 atoms.", "The crystal comes out as a metal with its U, which suits insulators: a U favours moments, and an order of charges or orbitals that would open a gap can be missed."]}, "run_times": {"this_property": ["Our DFT code, r²SCAN+U single point with density of states (20 atoms, 7×7×7 k-mesh, 13×13×13 k-mesh for the density of states, spin-polarised): 69 s on 16 vCPUs (Intel Xeon)."]}}